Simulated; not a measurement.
{"formula": "CrTi4Te8", "space_group": "C2/m", "property": "magnetic ground state among collinear orders", "method": {"name": "r²SCAN+rVV10", "program": "dft", "known_error": "On metals of V to Ni other than oxides and halides in our tests, it told rightly whether a magnet has a net moment or is an antiferromagnet in 82 of 96, made strong magnets' net moments 14% too large on average, and gave moments to 13 of 22 that have no magnetic order. Its competing phases and elements may have used any of our builds. Put on one zero, their energies agreed within 0.13 meV per atom in nine of ten, but about one magnetic run in fifty ended in another state."}, "notes": ["The moments are spins alone, and a site's is that within a sphere whose radius is about 0.4 of its atom's shortest bond.", "A label such as Ti1 counts that element's sites, in the structure's order.", "The values with spin–orbit coupling rest on a further run, with no atom moved and the spins started along c. All the others leave it out.", "The polarisation is averaged over about 0.1 eV.", "Moments that are too large can reverse the polarisation's sign, as they do in iron.", "In our tests, without rVV10, r²SCAN made most magnetic metals' net moments too large, a few by over half. A weak moment can be several times too large, and even a large one may not be real."], "caution": "Some of these results are doubtful; see the notes after them.", "structure": {"cell": {"a": 12.963, "b": 7.796, "c": 9.203, "beta": 133.52}, "sites": [["Cr", "2a", 0, 0, 0], ["Ti", "4h", 0, 0.2816, 0.5], ["Ti", "4i", 0.2589, 0, 0.0111], ["Te", "4i", 0.0318, 0, 0.3338], ["Te", "4i", 0.449, 0, 0.6748], ["Te", "8j", 0.2077, 0.25, 0.1735]], "relaxed_in": "r²SCAN+rVV10", "starting_structure": "a calculated one from the Materials Project"}, "values": {"magnetic_order": "ferromagnetic", "kind_of_order_is_decided_in_this_method": false, "net_moment_μB_per_formula_unit": 6.01, "magnetisation_T": 0.21, "site_moments_μB": {"Cr": 3.49, "Ti1": 0.67, "Ti2": 0.56, "Te1": -0.09, "Te2": -0.07, "Te3": -0.08}, "spin_polarisation_at_fermi_level_percent": 86, "with_spin_orbit": {"sizes_of_spin_moments_μB": {"Cr": 3.49, "Ti": {"from": 0.58, "to": 0.68}}, "net_spin_moment_μB_per_formula_unit": 6.13}, "without_it_on_the_same_k_points": {"sizes_of_spin_moments_μB": {"Cr": 3.48, "Ti": {"from": 0.57, "to": 0.68}}, "net_spin_moment_μB_per_formula_unit": 6.04}, "list_of_orders": [{"order": "parallel spins", "energy_meV_per_magnetic_atom": 0}, {"order": "spins opposed in none of the Cr–Ti2 pairs at 3.29 Å, 1/4 of the Ti1–Ti2 pairs at 3.68 Å, none of the Ti2–Ti2 pairs at 3.90 Å and 1/4 of the Cr–Ti1 pairs at 5.10 Å", "energy_meV_per_magnetic_atom": 4.0}, {"order": "spins opposed in all of the Cr–Ti2 pairs at 3.29 Å, none of the Ti1–Ti2 pairs at 3.68 Å, all of the Ti2–Ti2 pairs at 3.90 Å and none of the Cr–Ti1 pairs at 5.10 Å (0.4 μB on Ti)", "energy_meV_per_magnetic_atom": 10.5}, {"order": "Cr opposed to Ti (spins opposed in all of the Cr–Ti2 pairs at 3.29 Å, none of the Ti1–Ti2 pairs at 3.68 Å, none of the Ti2–Ti2 pairs at 3.90 Å and all of the Cr–Ti1 pairs at 5.10 Å) (0.2 to 0.5 μB on Ti)", "energy_meV_per_magnetic_atom": 19.9}]}, "ground_state": {"method": "r²SCAN+rVV10", "program": "dft", "energy_above_hull_meV_per_atom": 4}, "notes_on_the_results": {"notes": ["By their coarse meshes of k-points, the list's energies can be several meV off.", "The magnetic order is undecided, since the lowest states are too close to rank with confidence. One of them has opposed spins and no net moment, and the values are for another.", "This is the lowest state found from 12 collinear starts. The list's distances and energies, per Cr or Ti atom, are from rougher runs with fewer k-points, on the structure relaxed from parallel spins. With the two compared states relaxed and with the full k-points, the best other state of short period (spins opposed in all of the Cr–Ti2 pairs at 3.29 Å, none of Ti1–Ti2 at 3.68 Å, all of Ti2–Ti2 at 3.90 Å and none of Cr–Ti1 at 5.10 Å) lies 7.1 meV per Cr or Ti atom higher. An order that turns over less often, as with two layers up and two down, or unevenly, as with one spin in four, lies closer to parallel spins, at +2.6 meV per Cr or Ti atom with the full k-points, but isn't counted as the best other state. The list leaves out further states, from +11.0 up."]}}